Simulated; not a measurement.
{"formula": "LiB3O5", "space_group": "Pna2_1", "property": "orbital make-up of the electronic states", "method": {"name": "r²SCAN, with Löwdin's projections of the states", "program": "our DFT code", "known_error": "In our tests on 61 crystals, our DFT code and VASP agreed within 0.05 eV on a centre and 1 point on a share nine times in ten, but another choice of orbitals often changes a share by 10 to 60% of itself, and typically moves a centre by 0.1 eV, or by 0.3 for an early metal's d and 0.7 for a metal's p."}, "notes": ["Our DFT code projects the states on free atoms' orbitals, made orthogonal by Löwdin's method, and our own script averages over energy, so counts and shares are approximate.", "A shell's centre is the mean energy of the middle 80% of its filled states, over all its element's atoms, and its marks are the means around their 10% and 90% points. Its count includes its share of the bonds, so a formally empty shell has one too.", "What a shell has below the lowest energy that is counted, as in the 2s bands of N, O and F, is left out, so its count can be short.", "Energies are from the valence-band top, and states are counted down to −12 eV. A shell may have gaps between its marks, so its centre is a mean and needn't be a level. Weight in a distant band can pull a mark far out, and the centre too.", "The shares of the highest filled and the lowest empty state are means over any states that are degenerate with them. Those within 0.3 eV can differ, since a flatter band nearby can outweigh that state.", "The rest of the states lies in shells that aren't named, such as most elements' outer s, or in no orbital, as between the atoms. At the lowest empty state it is so large that the named shells are a poor description. Most metals' empty p shells aren't projected on, so their neighbours' counts and shares take in part of that weight.", "The remaining notes are on the crystal's structure and ground state.", "The gap in r²SCAN is typically 20 to 30% too narrow, by our tests."], "values": {"filled_shells": {"B 2p": {"electrons_per_atom": 1.1, "centre_eV": -5.06, "lower_mark_eV": -7.4, "upper_mark_eV": -2.1}, "O 2p": {"electrons_per_atom": 4.9, "centre_eV": -3.11, "lower_mark_eV": -7.3, "upper_mark_eV": -0.6}}, "shares_within_0.3_eV_of_the_valence_band_top_percent": {"O 2p": 97, "B 2p": 1, "the rest": 1}, "shares_within_0.3_eV_of_the_conduction_band_bottom_percent": {"B 2p": 66, "O 2p": 15, "the rest": 19}, "shares_of_the_highest_filled_state_percent": {"O 2p": 99, "B 2p": 1, "the rest": 1}, "shares_of_the_lowest_empty_state_percent": {"B 2p": 17, "O 2p": 5, "the rest": 78}}, "structure": {"cell": {"a": 8.383, "b": 7.346, "c": 5.188}, "sites": [["Li", "4a", 0.0826, 0.0685, 0], ["B", "4a", 0.0093, 0.6647, 0.1368], ["B", "4a", 0.1575, 0.7486, 0.7591], ["B", "4a", 0.195, 0.4422, 0.9407], ["O", "4a", 0.0589, 0.7986, 0.963], ["O", "4a", 0.0854, 0.5033, 0.1412], ["O", "4a", 0.1164, 0.2941, 0.7934], ["O", "4a", 0.1601, 0.8733, 0.5637], ["O", "4a", 0.2405, 0.5901, 0.7596]], "relaxed_in": "r²SCAN", "starting_structure": "a measured one from the Crystallography Open Database"}, "ground_state": {"method": "r²SCAN", "program": "our DFT code", "energy_above_hull_meV_per_atom": 0, "magnetic_order": "none"}, "run_times": {"this_property": ["Our DFT code, r²SCAN single point with density of states (36 atoms, 60 k-points, 616-point k-mesh for the density of states): 59 s on 16 vCPUs (AMD EPYC)."]}}